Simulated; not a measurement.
{"material": "Ba(110) on W-ended WC(0001) (tungsten carbide structure)", "family": "metal films on conducting carbides and nitrides", "design": {"metal": "Ba(110)", "substrate": "WC(0001):W"}, "interface": "Ba(110) on W-ended WC(0001) (tungsten carbide structure)", "metal_structure": "bcc", "model": "A clean film on a clean face, at 0 K. It is strained to a common cell with at least six of its atoms to a layer, and never to a smaller one or a multiple of that, even where the two lattices match, so it usually meets the face at many different sites. The work of adhesion is the work to part them, or twice the metal's surface energy if that is less. The contact angle follows from it by the Young–Dupré equation.", "method": "r²SCAN+rVV10 with PAW at 450 eV, in the DFT code. The learned potential PET-MAD searched for the face's reconstruction and the film's placing, and DFT relaxed the lowest that it found, with the ceramic's lower half held and the film's outer layers rigid. There is no dipole correction. Each material's crystal and surface energy, and an insulator's band edges, were calculated once beforehand, and aren't among this design's timed runs.", "check_against_measurements": {"summary": "The work of adhesion was compared with published wetting, mostly read at second hand (Samsonov 1980, Xiao 1996, Nicholas 1998, Frage 2002, and others). Nearly all is of liquid drops, whose works were divided by 0.78, the median ratio of the liquids' measured tensions to the calculated surface energies. Only six pairs on these crystals were scored, too few for a verdict. Changes between Ag, Cu, Co and Ni on TiN were 0.89 J/m² off, against 1.68 for predicting none. The one change of substrate was 2.7 J/m² off, against a single doubtful angle for Co on ZrN, so the least change is supported only for a change of metal. On TiN and TiC, Ag, Cu, Co and Sn came out 0.5 to 1.2 J/m² too high. Pairs that reacted in the laboratory or were disputed were left out, though some are allowed here, such as Co on TiC. The angle was not scored, and the height is unchecked. Those six are all on the rock salt structure. Two that were found later, Cu on Mo₂C and Ag on Ti₂SnC, were missed by 0.1 and 0.2 J/m². The second was calculated to wet fully, so its value is just twice silver's surface energy. The other structures are unchecked, as are films of Sb, Bi and compounds.", "properties": {"work of adhesion": {"bar": "missed, with an error in a change of 1.30 J/m² where at most 0.45 was allowed, on 4 independent changes where 8 were needed", "least_change_taken_as_resolved": "1.5 J/m²"}}}, "work_of_adhesion_J_per_m2": 0.8, "work_to_part_J_per_m2": 1.94, "work_to_part_before_sides_relax_J_per_m2": 1.96, "work_to_part_by_PET_MAD_J_per_m2": 1.86, "contact_angle_degrees": 0, "metal_surface_energy_J_per_m2": 0.4, "ceramic_surface_energy_mean_of_both_faces_J_per_m2": 5.39, "first_layer_above_highest_ceramic_atom_angstrom": 3.06, "first_layer_to_nearest_ceramic_atom": {"Ba–W": {"least_angstrom": 3.11, "mean_angstrom": 3.21}, "Ba–C": {"least_angstrom": 4.53, "mean_angstrom": 4.62}}, "area_angstrom2": 124.4, "film_principal_strains": [0.0051, -0.0035], "angle_as_laid_between_film_shortest_in_plane_bond_and_face_shortest_repeat_degrees": 24.5, "k_mesh": [5, 1, 1], "structure_relaxed_by_PET_MAD": {"cell_angstrom": [[4.36, 2.517, 0.0], [-14.533, 20.138, 0.0], [0.0, 0.0, 31.477]], "elements": ["W", "W", "W", "W", "W", "W", "W", "W", "W", "W", "W", "W", "W", "W", "W", "W", "W", "C", "C", "C", "C", "C", "C", "C", "C", "C", "C", "C", "C", "C", "C", "C", "C", "C", "W", "W", "W", "W", "W", "W", "W", "W", "W", "W", "W", "W", "W", "W", "W", "W", "W", "C", "C", "C", "C", "C", "C", "C", "C", "C", "C", "C", "C", "C", "C", "C", "C", "C", "W", "W", "W", "W", "W", "W", "W", "W", "W", "W", "W", "W", "W", "W", "W", "W", "W", "C", "C", "C", "C", "C", "C", "C", "C", "C", "C", "C", "C", "C", "C", "C", "C", "C", "Ba", "Ba", "Ba", "Ba", "Ba", "Ba", "Ba", "Ba", "Ba", "Ba", "Ba", "Ba", "Ba", "Ba", "Ba", "Ba", "Ba", "Ba", "Ba", "Ba", "Ba", "Ba", "Ba", "Ba", "Ba", "Ba", "Ba", "Ba"], "positions_angstrom": [[-11.638, 20.151, 12.292], [-10.164, 17.59, 12.29], [-8.707, 20.142, 12.312], [-8.71, 15.092, 12.288], [-7.273, 17.622, 12.251], [-7.263, 12.585, 12.24], [-5.809, 15.098, 12.286], [-5.814, 10.079, 12.288], [-4.361, 12.588, 12.286], [-4.38, 7.571, 12.291], [-2.907, 10.06, 12.25], [-2.898, 5.014, 12.292], [-1.441, 7.556, 12.313], [-1.451, 2.51, 12.286], [-0.006, 5.033, 12.243], [-0.002, -0.009, 12.243], [1.452, 2.518, 12.285], [-11.626, 18.457, 10.912], [-10.159, 15.938, 10.895], [-8.729, 18.47, 10.9], [-8.732, 13.432, 10.89], [-7.264, 15.927, 10.896], [-7.266, 10.893, 10.89], [-5.799, 13.432, 10.891], [-5.809, 8.404, 10.895], [-4.371, 10.916, 10.896], [-0.001, 8.391, 10.913], [-2.901, 8.378, 10.9], [1.465, 5.875, 10.894], [-1.464, 5.887, 10.898], [2.896, 3.362, 10.892], [0.0, 3.341, 10.892], [-10.166, 20.96, 10.898], [1.461, 0.847, 10.894], [-11.625, 20.135, 9.477], [-10.174, 17.622, 9.478], [-8.719, 20.138, 9.474], [-8.719, 15.103, 9.466], [-7.267, 17.62, 9.475], [-7.266, 12.587, 9.472], [-5.813, 15.104, 9.467], [-5.813, 10.07, 9.466], [-4.36, 12.586, 9.466], [-4.359, 7.55, 9.477], [-2.907, 10.07, 9.475], [-2.909, 5.037, 9.476], [-1.453, 7.553, 9.475], [-1.454, 2.517, 9.466], [-0.001, 5.035, 9.473], [0.0, -0.001, 9.473], [1.453, 2.517, 9.466], [-11.627, 18.46, 8.089], [-10.173, 15.943, 8.089], [-8.72, 18.46, 8.089], [-8.72, 13.425, 8.089], [-7.267, 15.943, 8.089], [-7.267, 10.908, 8.089], [-5.813, 13.425, 8.089], [-5.813, 8.391, 8.089], [-4.36, 10.908, 8.089], [0.0, 8.391, 8.089], [-2.907, 8.391, 8.089], [1.453, 5.874, 8.089], [-1.453, 5.874, 8.089], [2.907, 3.356, 8.089], [0.0, 3.356, 8.089], [-10.173, 20.977, 8.089], [1.453, 0.839, 8.089], [-11.63, 20.139, 6.59], [-10.177, 17.622, 6.59], [-8.723, 20.139, 6.59], [-8.723, 15.105, 6.59], [-7.27, 17.622, 6.59], [-7.27, 12.587, 6.59], [-5.817, 15.105, 6.59], [-5.817, 10.07, 6.59], [-4.363, 12.587, 6.59], [-4.363, 7.553, 6.59], [-2.91, 10.07, 6.59], [-2.91, 5.036, 6.59], [-1.456, 7.553, 6.59], [-1.456, 2.518, 6.59], [-0.003, 5.036, 6.59], [4.357, 2.518, 6.59], [1.45, 2.518, 6.59], [-11.633, 18.461, 5.5], [-10.18, 15.944, 5.5], [-8.727, 18.461, 5.5], [-8.727, 13.426, 5.5], [-7.273, 15.944, 5.5], [-7.273, 10.909, 5.5], [-5.82, 13.426, 5.5], [-5.82, 8.392, 5.5], [-4.367, 10.909, 5.5], [-0.007, 8.392, 5.5], [-2.913, 8.392, 5.5], [1.447, 5.874, 5.5], [-1.46, 5.874, 5.5], [2.9, 3.357, 5.5], [-0.007, 3.357, 5.5], [-10.18, 20.978, 5.5], [1.447, 0.84, 5.5], [-10.686, 18.882, 15.263], [-6.858, 17.175, 15.184], [-14.267, 24.912, 15.169], [-10.264, 23.009, 15.163], [-17.602, 30.75, 15.174], [-13.682, 29.111, 15.269], [-17.382, 35.271, 15.171], [-8.439, 20.005, 18.917], [-8.855, 15.687, 18.875], [-11.963, 26.113, 18.877], [-12.381, 21.798, 18.879], [-15.486, 32.205, 18.873], [-15.899, 27.901, 18.914], [-19.444, 34.012, 18.881], [-10.599, 18.714, 22.435], [-6.655, 16.916, 22.435], [-14.129, 24.827, 22.435], [-10.184, 23.029, 22.435], [-17.658, 30.941, 22.435], [-13.714, 29.143, 22.435], [-17.243, 35.256, 22.435], [-8.419, 19.972, 25.976], [-8.835, 15.657, 25.976], [-11.949, 26.086, 25.976], [-12.364, 21.77, 25.976], [-15.478, 32.199, 25.976], [-15.894, 27.884, 25.976], [-19.423, 33.997, 25.976]]}, "structure_relaxed_by_DFT": {"cell_angstrom": [[4.36, 2.517, 0.0], [-14.533, 20.138, 0.0], [0.0, 0.0, 31.477]], "elements": ["W", "W", "W", "W", "W", "W", "W", "W", "W", "W", "W", "W", "W", "W", "W", "W", "W", "C", "C", "C", "C", "C", "C", "C", "C", "C", "C", "C", "C", "C", "C", "C", "C", "C", "W", "W", "W", "W", "W", "W", "W", "W", "W", "W", "W", "W", "W", "W", "W", "W", "W", "C", "C", "C", "C", "C", "C", "C", "C", "C", "C", "C", "C", "C", "C", "C", "C", "C", "W", "W", "W", "W", "W", "W", "W", "W", "W", "W", "W", "W", "W", "W", "W", "W", "W", "C", "C", "C", "C", "C", "C", "C", "C", "C", "C", "C", "C", "C", "C", "C", "C", "C", "Ba", "Ba", "Ba", "Ba", "Ba", "Ba", "Ba", "Ba", "Ba", "Ba", "Ba", "Ba", "Ba", "Ba", "Ba", "Ba", "Ba", "Ba", "Ba", "Ba", "Ba", "Ba", "Ba", "Ba", "Ba", "Ba", "Ba", "Ba"], "positions_angstrom": [[-11.639, 20.138, 12.272], [-10.18, 17.606, 12.257], [-8.709, 20.147, 12.284], [-8.715, 15.112, 12.288], [-7.284, 17.628, 12.255], [-7.268, 12.586, 12.245], [-5.818, 15.099, 12.283], [-5.805, 10.071, 12.288], [-4.366, 12.586, 12.284], [-4.377, 7.555, 12.26], [-2.908, 10.055, 12.252], [-2.913, 5.023, 12.27], [-1.441, 7.558, 12.286], [-1.454, 2.521, 12.287], [-0.007, 5.038, 12.247], [-0.001, -0.004, 12.247], [1.454, 2.515, 12.287], [-11.63, 18.463, 10.92], [-10.169, 15.936, 10.917], [-8.728, 18.47, 10.917], [-8.731, 13.434, 10.924], [-7.266, 15.939, 10.923], [-7.266, 10.895, 10.925], [-5.806, 13.43, 10.92], [-5.816, 8.4, 10.916], [-4.365, 10.913, 10.924], [-0.0, 8.389, 10.92], [-2.903, 8.38, 10.918], [1.461, 5.872, 10.918], [-1.464, 5.882, 10.92], [2.896, 3.363, 10.925], [-0.0, 3.345, 10.925], [-10.172, 20.964, 10.921], [1.456, 0.847, 10.918], [-11.627, 20.138, 9.462], [-10.175, 17.622, 9.461], [-8.722, 20.138, 9.464], [-8.721, 15.103, 9.465], [-7.267, 17.62, 9.461], [-7.268, 12.586, 9.461], [-5.814, 15.105, 9.465], [-5.814, 10.069, 9.465], [-4.36, 12.586, 9.465], [-4.36, 7.551, 9.461], [-2.908, 10.07, 9.461], [-2.907, 5.036, 9.462], [-1.454, 7.551, 9.464], [-1.454, 2.516, 9.465], [-0.0, 5.034, 9.461], [-0.002, 0.001, 9.461], [1.452, 2.518, 9.465], [-11.627, 18.46, 8.089], [-10.173, 15.943, 8.089], [-8.72, 18.46, 8.089], [-8.72, 13.425, 8.089], [-7.267, 15.943, 8.089], [-7.267, 10.908, 8.089], [-5.813, 13.425, 8.089], [-5.813, 8.391, 8.089], [-4.36, 10.908, 8.089], [0.0, 8.391, 8.089], [-2.907, 8.391, 8.089], [1.453, 5.874, 8.089], [-1.453, 5.874, 8.089], [2.907, 3.356, 8.089], [0.0, 3.356, 8.089], [-10.173, 20.977, 8.089], [1.453, 0.839, 8.089], [-11.63, 20.139, 6.59], [-10.177, 17.622, 6.59], [-8.723, 20.139, 6.59], [-8.723, 15.105, 6.59], [-7.27, 17.622, 6.59], [-7.27, 12.587, 6.59], [-5.817, 15.105, 6.59], [-5.817, 10.07, 6.59], [-4.363, 12.587, 6.59], [-4.363, 7.553, 6.59], [-2.91, 10.07, 6.59], [-2.91, 5.036, 6.59], [-1.456, 7.553, 6.59], [-1.456, 2.518, 6.59], [-0.003, 5.036, 6.59], [4.357, 2.518, 6.59], [1.45, 2.518, 6.59], [-11.633, 18.461, 5.5], [-10.18, 15.944, 5.5], [-8.727, 18.461, 5.5], [-8.727, 13.426, 5.5], [-7.273, 15.944, 5.5], [-7.273, 10.909, 5.5], [-5.82, 13.426, 5.5], [-5.82, 8.392, 5.5], [-4.367, 10.909, 5.5], [-0.007, 8.392, 5.5], [-2.913, 8.392, 5.5], [1.447, 5.874, 5.5], [-1.46, 5.874, 5.5], [2.9, 3.357, 5.5], [-0.007, 3.357, 5.5], [-10.18, 20.978, 5.5], [1.447, 0.84, 5.5], [-10.563, 18.751, 15.324], [-6.631, 16.934, 15.36], [-14.19, 24.885, 15.363], [-10.214, 23.031, 15.365], [-17.686, 30.989, 15.355], [-13.724, 29.218, 15.322], [-17.332, 35.264, 15.356], [-8.418, 20.0, 19.009], [-8.83, 15.672, 19.022], [-11.947, 26.114, 19.036], [-12.366, 21.798, 19.027], [-15.495, 32.239, 19.023], [-15.899, 27.915, 19.011], [-19.44, 34.02, 19.023], [-10.602, 18.731, 22.593], [-6.658, 16.932, 22.593], [-14.132, 24.844, 22.593], [-10.187, 23.046, 22.593], [-17.662, 30.957, 22.593], [-13.717, 29.159, 22.593], [-17.246, 35.273, 22.593], [-8.422, 19.989, 26.134], [-8.838, 15.674, 26.134], [-11.952, 26.103, 26.134], [-12.367, 21.787, 26.134], [-15.482, 32.216, 26.134], [-15.897, 27.901, 26.134], [-19.426, 34.014, 26.134]]}, "work_of_adhesion_is_capped": "The calculated work to part is larger than the metal's own work of cohesion, so the work of adhesion is the latter. The work to part is the interface's, and a margin of under about 0.1 J/m² doesn't settle which would break first.", "run_times": ["search of a film's placings with PET-MAD (130 atoms): 128 s on 16 vCPUs (AMD EPYC).", "r²SCAN+rVV10 relaxation of a slab, 5 runs (28 to 130 atoms): 26 to 295 s each on 16 vCPUs (AMD EPYC, Intel Xeon)."]}